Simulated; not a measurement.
{"formula": "Li2CaPuF8", "space_group": "I-4", "property": "band gap", "method": {"name": "HSE06, without phonons or spin–orbit coupling", "program": "dft", "known_error": "We have no test on such magnets, and in our tests on four magnetic dioxides of actinides HSE06 missed the measured gap by 0.3 eV on average."}, "notes": ["The least direct gap is taken within one spin.", "Spin–orbit coupling, which is left out, splits a partly filled f shell, and may change this gap markedly.", "Coordinates of k are in the reciprocal axes of the conventional cell.", "The remaining notes are on the crystal's structure and ground state.", "A partly filled 5f shell has several states in r²SCAN, and a calculation can end in one that is up to 0.1 eV per atom above the lowest, with another gap and another ranking of the magnetic orders.", "r²SCAN puts the filled 5f levels of plutonium too high and the empty ones too low, so the real gap may be much wider than r²SCAN's, as it was by 1.5 to 2 eV in our tests of three dioxides.", "r²SCAN can choose the wrong magnetic order, or give one to a crystal that really has none."], "caution": "The crystal's structure or ground state is in some doubt; see the notes after the results.", "values": {"band_gap_eV": 4.13, "gap_type": "indirect, but nearly direct", "valence_top_at": "zone-boundary point k = (0, 0, 1)", "conduction_bottom_at": "zone-boundary point k = (0.5, 0.5, 0)", "least_direct_gap_eV": 4.15, "least_direct_gap_at": "zone-boundary point k = (0, 0, 1)", "band_gap_with_spin_orbit_eV": null}, "structure": {"cell": {"a": 5.187, "c": 10.918}, "sites": [["Li", "2a", 0, 0, 0], ["Li", "2c", 0, 0.5, 0.25], ["Ca", "2b", 0, 0, 0.5], ["Pu", "2d", 0, 0.5, 0.75], ["F", "8g", 0.1594, 0.2733, 0.9122], ["F", "8g", 0.1703, 0.7759, 0.3304]], "relaxed_in": "r²SCAN", "starting_structure": "a calculated one from the Alexandria database"}, "ground_state": {"method": "r²SCAN", "program": "dft", "energy_above_hull_meV_per_atom": 0, "band_gap_eV": 1.97, "band_gap_with_spin_orbit_eV": 1.79, "magnetic_order": "ferromagnetic", "kind_of_order_is_decided_in_this_method": false}, "notes_on_the_results": {"notes": ["Both edges belong to the majority spin.", "HSE06 with spin–orbit coupling isn't set up here for magnets. The change that the coupling makes in r²SCAN would leave a gap of 3.95 eV, but what it does to this partly filled shell there needn't hold in HSE06.", "The remaining notes are on the crystal's structure and ground state.", "The ground state's moments on plutonium are the spins alone, without the orbital moments that spin–orbit coupling brings. The real moments on plutonium, and their order, may be quite different, or they may vanish.", "The magnetic order is undecided, since the lowest states are too close to rank with confidence.", "A distortion to a lower symmetry strains the crystal by up to 0.6% and shifts atoms by up to 0.04 Å, which is averaged out in the structure that is given."]}, "run_times": {"this_property": ["HSE06 single point with band energies, 2 runs (12 atoms, 4×4×4 k-mesh, bands at 1 k-point, spin-polarised): 4.2 to 5.9 min each on 16 vCPUs (Intel Xeon).", "PBEsol+U single point, 2 runs (12 atoms, 3×3×3 k-mesh, spin-polarised): 19 s to 1.7 min each on 4 vCPUs (Intel Xeon).", "PBEsol+U search for the lowest filling of the orbitals (12 atoms, 3×3×3 k-mesh, spin-polarised, light settings): 1.7 min on 4 vCPUs (Intel Xeon).", "Together these used 3.0 vCPU-hours."]}}